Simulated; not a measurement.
{"formula": "MnCl2", "space_group": "R-3m", "property": "relaxed structure and ground state", "method": {"name": "vdW-DF3-opt2", "program": "VASP 6.6.1", "in_general": "The crystal is relaxed with density functional theory in VASP, a plane-wave PAW code, using vdW-DF3-opt2, a nonlocal van der Waals functional, with spin. DFT starts from a learned potential's guess (PET-MAD or PET-OMat) where that lies near the starting structure, and from the starting structure too where the guess goes far. A few collinear magnetic orders are tried wherever a moment survives, and the relaxation keeps the starting symmetry unless such an order lowers it. All this is at 0 K, for perfectly ordered crystals, without zero-point energy, spin–orbit coupling or a Hubbard U. VASP gives the energies, forces and stresses, and our own optimiser moves the atoms and the cell, with the stress corrected for the finite cutoff.", "caveats": ["This functional's exchange is a GGA's, which makes a magnetic insulator's gap far too narrow, or closes it. In our test rev-vdW-DF2 gave NiCl₂ 1.0 eV, where HSE06 gave 4.2."]}, "notes": ["This functional's exchange is a GGA's, which makes a magnetic insulator's gap far too narrow, or closes it. In our test rev-vdW-DF2 gave NiCl₂ 1.0 eV, where HSE06 gave 4.2."], "caution": "Some of these results are doubtful; see the notes after them.", "structure": {"cell": {"a": 3.641, "c": 17.345}, "sites": [["Mn", "3a", 0, 0, 0], ["Cl", "6c", 0, 0, 0.253]], "relaxed_in": "vdW-DF3-opt2", "starting_structure": "a calculated one from the Alexandria database", "before_relaxation": {"space_group": "R-3m", "cell": {"a": 3.71, "c": 19.604}, "sites": [["Mn", "3a", 0, 0, 0], ["Cl", "6c", 0, 0, 0.263]]}}, "values": {"volume_Å3_per_atom": 22.12, "density_g_per_cm3": 3.15, "formation_energy_eV_per_atom": -1.23, "band_gap_eV": 1.95, "least_direct_gap_eV": 1.95, "magnetic_order": "antiferromagnetic", "net_spin_moment_μB_per_formula_unit": 0.0, "largest_atomic_spin_moment_μB": 4.31}, "notes_on_the_results": {"notes": ["Relaxed MnCl₂: space group R-3m, 3 atoms in the primitive cell, 22.12 Å³ per atom, 3.15 g/cm³", "Neighbours: Mn has 6 Cl at 2.52 Å [MnCl₆ octahedron]. Cl has 3 Mn at 2.52 Å. The shortest Mn–Mn distance is 3.64 Å.", "The strongest bonds, judged by their lengths, form layers, and the shortest contact between those is Cl–Cl at 3.66 Å.", "Formation energy: −1.230 eV per atom, from antiferromagnetic fcc Mn (space group Fm-3m, not its usual form) and Cl₂ molecules.", "Magnetism: antiferromagnetic, with no net moment. Spins are opposed in 2/3 of the Mn–Mn pairs at 3.64 Å. The spins form (110) layers 1.8 Å apart, two up and two down. The moments within atomic spheres, whose radii are about 0.4 of each atom's shortest bond and so grow with it, are Mn ±4.31, Cl ±0.04 μB.", "This is the lowest state found from ten collinear starts. On the structure relaxed from parallel spins, rougher runs with fewer k-points give the states these energies in meV per Mn, by the share of Mn–Mn pairs that are opposed: this order (2/3 at 3.66 Å, 1/3 at 6.15 Å and 1/3 at 6.34 Å), −22; 2/3 at 3.66 Å, 2/3 at 6.15 Å and 1/3 at 6.34 Å, −21; 2/3 at 3.66 Å, 1/3 at 6.15 Å and 2/3 at 6.34 Å, −20; 2/3 at 3.66 Å, 2/3 at 6.15 Å and 2/3 at 6.34 Å, −18.8; parallel, 0. With each relaxed and with the full k-points, this state lies 23 meV per Mn below parallel spins. The list leaves out further states, from −2.5 up.", "By our own fit to the orders' energies, the Mn–Mn pairs at 3.66 Å favour opposed spins, yet this order has 1/3 of them parallel. So a non-collinear order, which this search leaves out, is likely to be lower.", "This order shifts atoms by up to 0.03 Å, which is averaged out in the structure above.", "Band gap (vdW-DF3-opt2): 1.95 eV, direct. That is in the zone of the magnetic cell, which is 4 times as large as the crystal's primitive cell and folds its bands."]}, "run_times": {"this_calculation": ["The learned potential PET-OMat, first guess at the structure, which DFT may not use (3 atoms): 12 s on 4 vCPUs (AMD EPYC).", "VASP, vdW-DF3-opt2 single point, 14 runs (spin-polarised, light settings): from 19 s (3 atoms, 64 k-points) to 69 s (12 atoms, 32 k-points) on 16 vCPUs, summing to 9.2 min.", "The learned potential PET-OMat, finite-difference Hessian to precondition DFT's relaxation, 7 runs: from 9 s (3 atoms) to 12 s (12 atoms) on 4 vCPUs (AMD EPYC), summing to 76 s.", "VASP, vdW-DF3-opt2 relaxation, 7 runs (spin-polarised): from 75 s (3 atoms, 108 k-points, 3 steps) to 9.7 min (12 atoms, 128 k-points, 3 steps) on 16 vCPUs, summing to 28 min.", "VASP, vdW-DF3-opt2 single point with band energies (12 atoms, 128 k-points, bands at 140 k-points, spin-polarised): 9.4 min on 16 vCPUs (Intel Xeon).", "Together these used 12 vCPU-hours."]}}